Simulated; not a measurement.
{"subject": "ZnTe with In on 6.25% of the Zn sites (1.1×10²¹ cm⁻³)", "series": ["Dopants on 6.25% of the Zn sites of ZnTe (1.1×10²¹ cm⁻³)", "In on Zn in ZnTe"], "host": {"name": "ZnTe", "space_group": "F-43m", "conventional_vectors_ang": {"a": [6.081, 0.0, 0.0], "b": [0.0, 6.081, 0.0], "c": [0.0, 0.0, 6.081]}, "about": "Its lattice was relaxed beforehand in our DFT code, with r²SCAN+rVV10.", "conduction_edge_at": "Γ", "valence_edge_at": "Γ"}, "cell": {"about": "One neutral dopant in a periodic cell with the undoped lattice, so the dopants form an ordered array, all of them substitutional, with no pairs, clusters or compensating defects. It doesn't show whether so much can be dissolved, or how much of it would be active in a real sample. In particular, one neutral dopant can't form a negative DX centre by taking another's electron.", "formula": "Zn15Te16In", "nearest_dopants_apart_ang": 10.5, "vectors_ang": [[-6.081, 6.081, 6.081], [6.081, -6.081, 6.081], [6.081, 6.081, -6.081]]}, "structure": {"method": "r²SCAN in VASP 6.6.1 (our patched build), on a k-mesh of 3×3×3, through Γ, with our own optimiser. PBEsol first relaxed 6 starts with no symmetry in a cell of 64 atoms: the dopant on its site, with its neighbours moved out or in, with a bond broken in either of two ways, and shaken. r²SCAN then relaxed the lowest few there, each with the symmetry that it nearly had, and the best once more with no symmetry and a bond stretched. The lowest, and up to three others that might be lower at this concentration, were then relaxed in this cell. A form with less symmetry is taken only if it's lower by about 0.03 eV. In r²SCAN, a dopant whose valence differs from the replaced atom's began with a moment, and unless one is given lost it, or was lower without it. A hybrid's own relaxation, which wasn't run, might trap a carrier that this leaves free.", "site": "Zn site, beside 4 Te", "point_group": "-43m", "keeps_the_site's_symmetry": true, "dopant's_move_ang": 0.0, "bonds_ang": ["Te 2.898", "Te 2.898", "Te 2.898", "Te 2.898"], "moment_bohr_magnetons": 0.92, "the_replaced_atom's_bonds_ang": ["Te 2.633", "Te 2.633", "Te 2.633", "Te 2.633"], "atoms_near_the_dopant_ang": ["In 0.000 0.000 0.000", "Te 1.673 -1.673 -1.673", "Te -1.673 1.673 -1.673", "Te -1.673 -1.673 1.673", "Te 1.673 1.673 1.673"]}, "lattice_strain": {"method": "r²SCAN in VASP 6.6.1 (our patched build): the doped cell's stress, less the undoped cell's and corrected for the plane waves' cutoff and the forces left on its atoms, over the host's stiffness. This is the strain that would free the cell, to first order, averaged over the dopant's orientations. It includes the free carriers' own effect. The bands below are at the undoped lattice, and the gap's further change is the undoped host's under this strain, in r²SCAN.", "known_error": "Against measured lattices, for 17 dopants in Si, Ge, diamond, GaAs, GaSb and two oxides, the median error in the strain over the dopants' density was 0.25 Å³, or 9%, with every sign right, which passed our check. In those oxides, Nb's in SrTiO₃ was 1% too large, and Sn's in In₂O₃ 37% too small. It has no layered host.", "mean_linear_strain_percent": 0.823, "linear_strain_over_the_dopants'_density_ang3": 7.4, "gap's_further_change_eV": -0.127}, "bands": {"method": "Each method is a self-consistent run in VASP 6.6.1 (our patched build) on the structure above, with a Gaussian smearing of 0.08 eV and no spin–orbit coupling. Our own script unfolds its orbitals by projecting them on the host's Bloch states. A doped cell's band edge is where most of the weight of the host's edge state has gone, so the dopant's own states may lie in the gap beyond it. Where the dopant splits degenerate states, an edge or valley is the mean of those that fold onto one k-point of the cell. Changes are from the same cell with no dopant, and an edge's own shift is against the mean potential at the cores of the host's atoms beyond the dopant's neighbours. A share on an atom is that of the weight within all the atoms' spheres. Carriers count as free where over half of their orbital (or 35%, if that gives a whole number of them) lies on the host's few states nearest the edge, or nearly all on its nearest dozen, and the edge itself holds some. Two filled orbitals that share one such state evenly count as one. The plane waves reach 430 eV, with the PAW files In_d_GW, Te_GW and Zn_GW. Levels are from the doped cell's valence edge, and their ranges are over the k-points that were run. The dopant's own are the states with over a quarter of their weight on it, within the energies that were looked at. For these levels, an edge that isn't well defined is taken as the undoped cell's, aligned by the potential at the cores, or, in a cell with no free carriers or partly filled band, as its lowest empty level, if that is higher.", "known_error": "Which of a dopant's carriers are bound, and its own levels, weren't checked against measurements, and one dopant in a cell can't be a mixture of charge states. Mo on 6.25% of In₂O₃'s In sites has no free electrons here in HSE06, though measured Mo-doped films have 2 to 5×10²⁰ cm⁻³. In our tests on F in ZnO and Al in Si, a cutoff of 620 eV with finer grids moved the meta-GGAs' change of gap, Fermi level and mass by at most 1%. For Al in 54 atoms of Si, a finer k-mesh moved HSE06's by 3%, 1% and under 1%. The array's shape matters. For 147 dopants in two shapes of cell, scaled to one concentration, r²SCAN's change of gap differed by a median of 0.012 eV (28% of it), and for one in ten by over 0.04 eV, or more than its own size.", "HSE06, a screened hybrid": {"k_mesh": "2×2×2, shifted off Γ", "spin": "It was started with a moment, and the array's moments are all parallel. An edge's level is the two spins' mean.", "outcome": "The dopant mixes so strongly with the host's conduction band that its electrons are neither clearly free nor clearly bound, so they are given no number, Fermi level or mass.", "moment_bohr_magnetons": {"in_the_dopant's_sphere": 0.28, "in_its_neighbours'": 0.42}, "undoped_gap_eV": 2.283, "conduction_edge": {"note": "It isn't well defined, since the dopant spreads its weight over levels that lie well apart.", "split_in_the_majority_spin_between": [{"shift_eV": -0.696, "weight_percent": 37}, {"shift_eV": 0.15, "weight_percent": 60}]}, "valence_edge": {"shift_eV": 0.007, "weight_kept_percent": 98, "on_the_dopant_percent": 0.8, "minority_spin_over_majority_eV": 0.031}, "gap_between_the_cell's_filled_and_empty_bands_at_the_k_points_run_eV": 0.156, "next_valleys": [{"band": "conduction", "at": "L", "from_the_edge_when_undoped_eV": 0.398, "change_eV": null}], "impurity_bands_in_the_gap": [{"spin": "majority", "range_at_its_few_k_points_eV": [1.55, 1.93], "on_the_dopant_percent": 34, "on_its_neighbours_percent": 50, "can_hold_electrons": 1}], "dopant's_own_levels": [{"shell": "s", "spin": "majority", "range_at_its_few_k_points_eV": [1.76, 1.93], "on_the_dopant_percent": 34}, {"shell": "s", "spin": "minority", "range_at_its_few_k_points_eV": [2.41, 2.59], "on_the_dopant_percent": 35}], "energies_looked_at_eV": [-1.1, 5.4], "notes": ["Its k-mesh is too coarse to give a wide band's mean level or filling, and may part one such band into several entries."]}, "r²SCAN, a meta-GGA": {"k_mesh": "6×6×6, shifted off Γ", "spin": "It was started with a moment, and the array's moments are all parallel. An edge's level is the two spins' mean.", "outcome": "The dopant mixes so strongly with the host's conduction band that its electrons are neither clearly free nor clearly bound, so they are given no number, Fermi level or mass.", "moment_bohr_magnetons": {"cell": 0.89, "in_the_dopant's_sphere": 0.24, "in_its_neighbours'": 0.38}, "undoped_gap_eV": 1.86, "conduction_edge": {"note": "It isn't well defined, since the dopant spreads its weight over levels that lie well apart.", "split_in_the_majority_spin_between": [{"shift_eV": -0.423, "weight_percent": 47}, {"shift_eV": 0.147, "weight_percent": 51}]}, "valence_edge": {"shift_eV": 0.004, "weight_kept_percent": 98, "on_the_dopant_percent": 0.7, "minority_spin_over_majority_eV": 0.02}, "gap_between_the_cell's_filled_and_empty_bands_at_the_k_points_run_eV": -0.159, "next_valleys": [{"band": "conduction", "at": "L", "from_the_edge_when_undoped_eV": 0.355, "change_eV": null}], "impurity_bands_in_the_gap": [{"spin": "majority", "mean_eV": 1.75, "range_eV": [1.41, 1.84], "filled_percent": 95, "on_the_dopant_percent": 35, "on_its_neighbours_percent": 47, "can_hold_electrons": 1}], "dopant's_own_levels": [{"shell": "s", "lies": "in the gap", "spin": "majority", "mean_eV": 1.75, "range_eV": [1.51, 1.84], "filled_percent": 95, "on_the_dopant_percent": 35}, {"shell": "s", "lies": "in the conduction band", "spin": "minority", "mean_eV": 2.1, "range_eV": [1.81, 2.2], "filled_percent": 5, "on_the_dopant_percent": 36}], "energies_looked_at_eV": [-1.1, 4.9], "notes": ["The cell's own gap is negative, as its filled and empty bands overlap."]}, "TASK, a meta-GGA made for band gaps": {"k_mesh": "6×6×6, shifted off Γ", "spin": "It was started with a moment, and the array's moments are all parallel. An edge's level is the two spins' mean.", "outcome": "It gives no free carriers.", "moment_bohr_magnetons": {"in_the_dopant's_sphere": 0.18, "in_its_neighbours'": 0.42}, "undoped_gap_eV": 2.618, "conduction_edge": {"note": "It isn't well defined, since the dopant spreads its weight over levels that lie well apart.", "split_in_the_minority_spin_between": [{"shift_eV": -0.299, "weight_percent": 48}, {"shift_eV": 0.139, "weight_percent": 50}]}, "valence_edge": {"shift_eV": 0.016, "weight_kept_percent": 98, "on_the_dopant_percent": 0.7, "minority_spin_over_majority_eV": 0.027}, "gap_between_the_cell's_filled_and_empty_bands_at_the_k_points_run_eV": 0.238, "next_valleys": [{"band": "conduction", "at": "L", "from_the_edge_when_undoped_eV": 0.263, "change_eV": null}], "impurity_bands_in_the_gap": [{"spin": "majority", "mean_eV": 1.93, "range_eV": [1.64, 2.0], "filled_percent": 100, "on_the_dopant_percent": 28, "on_its_neighbours_percent": 56, "can_hold_electrons": 1}], "dopant's_own_levels": [{"shell": "s", "lies": "in the gap", "spin": "majority", "mean_eV": 1.93, "range_eV": [1.72, 2.0], "filled_percent": 100, "on_the_dopant_percent": 28}, {"shell": "s", "lies": "in the gap", "spin": "minority", "mean_eV": 2.58, "range_eV": [2.33, 2.67], "filled_percent": 0, "on_the_dopant_percent": 36}], "energies_looked_at_eV": [-1.1, 5.7]}, "LAK, a meta-GGA made for gaps and bonding": {"k_mesh": "6×6×6, shifted off Γ", "spin": "It was started with a moment, and the array's moments are all parallel. An edge's level is the two spins' mean.", "outcome": "The dopant mixes so strongly with the host's conduction band that its electrons are neither clearly free nor clearly bound, so they are given no number, Fermi level or mass.", "moment_bohr_magnetons": {"in_the_dopant's_sphere": 0.23, "in_its_neighbours'": 0.42}, "undoped_gap_eV": 2.134, "conduction_edge": {"note": "It isn't well defined, since the dopant spreads its weight over levels that lie well apart.", "split_in_the_majority_spin_between": [{"shift_eV": -0.637, "weight_percent": 33}, {"shift_eV": 0.086, "weight_percent": 64}]}, "valence_edge": {"shift_eV": 0.01, "weight_kept_percent": 98, "on_the_dopant_percent": 0.8, "minority_spin_over_majority_eV": 0.022}, "gap_between_the_cell's_filled_and_empty_bands_at_the_k_points_run_eV": 0.149, "next_valleys": [{"band": "conduction", "at": "L", "from_the_edge_when_undoped_eV": 0.256, "change_eV": null}], "impurity_bands_in_the_gap": [{"spin": "majority", "mean_eV": 1.76, "range_eV": [1.44, 1.84], "filled_percent": 100, "on_the_dopant_percent": 32, "on_its_neighbours_percent": 50, "can_hold_electrons": 1}], "dopant's_own_levels": [{"shell": "s", "lies": "in the gap", "spin": "majority", "mean_eV": 1.76, "range_eV": [1.53, 1.84], "filled_percent": 100, "on_the_dopant_percent": 32}, {"shell": "s", "lies": "in the conduction band", "spin": "minority", "mean_eV": 2.38, "range_eV": [2.1, 2.5], "filled_percent": 0, "on_the_dopant_percent": 35}], "energies_looked_at_eV": [-1.1, 4.9]}}, "run_times": ["PBEsol relaxation of a doped cell in VASP, 6 runs (64 atoms): 287 to 550 s each on 16 vCPUs (AMD EPYC, Intel Xeon).", "r²SCAN relaxation of a doped cell in VASP, 3 runs (64 atoms): 1,791 to 11,889 s each on 32 vCPUs (AMD EPYC, Intel Xeon).", "r²SCAN relaxation of a doped cell in VASP (32 atoms): 1,409 s on 16 vCPUs (AMD EPYC).", "r²SCAN stress of the doped cell in VASP (32 atoms): 1,291 s on 32 vCPUs (AMD EPYC).", "r²SCAN stress of the undoped cell in VASP (32 atoms): 953 s on 16 vCPUs (AMD EPYC).", "r²SCAN bands of the doped cell in VASP (32 atoms): 994 s on 32 vCPUs (AMD EPYC).", "r²SCAN bands of the undoped cell in VASP (32 atoms): 478 s on 32 vCPUs (AMD EPYC).", "TASK bands of the doped cell in VASP (32 atoms): 1,253 s on 32 vCPUs (AMD EPYC).", "TASK bands of the undoped cell in VASP (32 atoms): 475 s on 32 vCPUs (Intel Xeon).", "LAK bands of the doped cell in VASP (32 atoms): 758 s on 32 vCPUs (Intel Xeon).", "LAK bands of the undoped cell in VASP (32 atoms): 502 s on 32 vCPUs (AMD EPYC).", "HSE06 bands of the doped cell in VASP (32 atoms): 2,781 s on 32 vCPUs (Intel Xeon).", "HSE06 bands of the undoped cell in VASP (32 atoms): 1,168 s on 32 vCPUs (AMD EPYC).", "HSE06 bands of the undoped cell with carriers in a uniform background in VASP (32 atoms): 1,867 s on 32 vCPUs (Intel Xeon)."]}